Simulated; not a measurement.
{"formula": "Ba2ZnSbP", "space_group": "P2_1/m", "property": "Bader charges", "method": {"name": "r²SCAN+rVV10, with Bader's analysis of the density", "program": "our DFT code", "known_error": "In our tests on over 100 crystals, our DFT code's and VASP's mean charges of an element differed by 0.01 e in the median, and by about 0.3 e at most, in perchlorates, where our DFT code's match a calculation with all the electrons."}, "notes": ["A Bader charge is not an oxidation state: in a salt it's usually smaller, and in an alloy it also counts how the atoms share the space.", "Our own script averages the atoms' charges, and gives any maximum of the density on a bond between two like atoms of a non-metal or metalloid to those atoms.", "The values leave out spin–orbit coupling.", "The remaining notes are on the crystal's structure and ground state.", "Without spin–orbit coupling, a narrow gap in r²SCAN+rVV10 of a compound of Sb, Te, Hg or Tl can be too wide as well as too narrow."], "structure": {"cell": {"a": 7.73, "b": 4.583, "c": 9.902, "beta": 106.8}, "sites": [["Ba", "2e", 0.1944, 0.25, 0.396], ["Ba", "2e", 0.2333, 0.25, 0.9665], ["Zn", "2e", 0.5196, 0.25, 0.7391], ["Sb", "2e", 0.6732, 0.25, 0.3034], ["P", "2e", 0.8245, 0.25, 0.8259]], "relaxed_in": "r²SCAN+rVV10", "starting_structure": "a calculated one from the Alexandria database"}, "values": {"mean_charges_e": {"Ba": 1.34, "Zn": 0.17, "Sb": -1.29, "P": -1.55}, "mean_basin_volumes_Å3": {"Ba": 30.3, "Zn": 20.7, "Sb": 51.0, "P": 35.7}}, "ground_state": {"method": "r²SCAN+rVV10", "program": "our DFT code", "energy_above_hull_meV_per_atom": 8, "magnetic_order": "none"}, "run_times": {"this_property": ["Our DFT code, r²SCAN+rVV10 single point with Bader charges (10 atoms, 120 k-points): 13 s on 16 vCPUs (AMD EPYC)."]}}